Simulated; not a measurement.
{"formula": "LaYRu2Zn", "space_group": "Imm2", "property": "plasma frequency and Fermi velocity", "method": {"name": "r²SCAN", "program": "The DFT code and BoltzTraP2 26.3.1", "known_error": "In our tests on 28 metals, its plasma frequencies missed the measured ones by 13% in the median and were mostly too high, most of all in the magnets Fe and FeSn, at 1.7 and 2.6 times the measured."}, "notes": ["BoltzTraP2 interpolated the bands from 911 irreducible k-points. The sums over the Fermi surface are at 300 K, without spin–orbit coupling. The plasma frequency is Drude's, unscreened. All electrons are taken to have one mean free path λ, which isn't calculated. Correlations that make electrons heavier are left out."], "structure": {"cell": {"a": 4.326, "b": 5.707, "c": 8.359}, "sites": [["La", "2a", 0, 0, 0], ["Y", "2a", 0, 0, 0.4199], ["Ru", "4d", 0, 0.2704, 0.72], ["Zn", "2b", 0, 0.5, 0.2065]], "relaxed_in": "r²SCAN", "starting_structure": "a calculated one from the Open Quantum Materials Database"}, "values": {"plasma_frequency_eV": 3.58, "rms_fermi_velocity_1e5_m_per_s": 4.42, "resistivity_times_mean_free_path_1e-16_ohm_m2": 18.0, "lowest_plasma_frequency_eV": 3.21, "highest_plasma_frequency_eV": 4.0, "resistivity_times_mean_free_path_along_best_axis_1e-16_ohm_m2": 15.3, "resistivity_times_mean_free_path_along_worst_axis_1e-16_ohm_m2": 20.1}, "ground_state": {"method": "r²SCAN", "program": "dft", "energy_above_hull_meV_per_atom": 66, "magnetic_order": "none"}, "notes_on_the_results": {"notes": ["The plasma frequency is 4.00 eV along b, 3.49 along c and 3.21 along a, with a root mean square of 3.58. On their own k-mesh, these sums have 0.52 states per eV and atom at the Fermi level.", "The resistivity times λ is 15.3 × 10⁻¹⁶ Ω m² along b, 19.2 along c and 20.1 along a, with a harmonic mean of 18.0."]}, "run_times": {"this_property": ["r²SCAN single point with band energies, 4 runs (5 atoms, 576 k-points): from 23 s (bands at 136 k-points) to 29 s (bands at 320 k-points) on 4 vCPUs (AMD EPYC), summing to 1.8 min.", "r²SCAN single point with band energies (5 atoms, 576 k-points, bands at 911 k-points): 16 s on 16 vCPUs (AMD EPYC).", "BoltzTraP2, band interpolation and Boltzmann transport, 3 runs (5 atoms, 5 bands): from 4 s (136 irreducible k-points) to 9 s (911 irreducible k-points) on 4 vCPUs (AMD EPYC), summing to 19 s.", "Together these used 13 vCPU-minutes."]}}